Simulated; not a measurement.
{"step": "CF3C(O)2CC(CF3)O* → CF3C(O)CC(CF3)O* + O*", "face": "Rh(211)", "about": "Part of a network of reactions for the thermal atomic layer deposition of Rh on itself. The slab was cut from the crystal at rev-vdW-DF2's lattice (a = 3.811 Å), and is 8.4 Å thick, with its lowest 50% of atoms held. It has (111) terraces three atoms wide, between (100) steps. In rev-vdW-DF2's tests of this slab with Cl, CO and an adatom, a finer k-mesh than the energies' moved an energy of adsorption by up to 0.02 eV (1.3%), a wider cell (where the site was the same) by 0.006 eV (0.4%), and more held layers by 0.03 eV (1.7%), where the percentages are of those energies' mean size. The clean slab has no moment in rev-vdW-DF2, but r²SCAN+rVV10 has a magnetic state that is 2 meV an atom lower, which isn't used.", "method": "Plane-wave PAW DFT in our DFT code. rev-vdW-DF2 made the structures and vibrations, from starts that learned potentials proposed, and r²SCAN+rVV10, optB88-vdW and RPBE are single points on those structures. optB88-vdW is close kin to rev-vdW-DF2, so their agreement shows little, and RPBE has no dispersion, so it binds large fragments too weakly. A star marks what is adsorbed. Each fragment is alone in its cell on a clean face, where a film that grows is crowded and rough. Energies are electronic, with no zero-point energy unless they say so. The slab is Rh120, with its lowest 60 atoms held, in a cell of 1.78 nm² by 25 Å, with a dipole correction. Its k-mesh is 2×2 shifted for structures and 2×2 shifted for energies, which are extrapolated from a Gaussian smearing of 0.2 eV. Each energy had a search for lower electronic states. rev-vdW-DF2's also tested for a magnet, and the other methods have spin only where it found one. Wavenumbers are with the slab held still, so by the reduced mass the stretch of a bond to one of its atoms is too low, by up to about half where that atom is much the lighter. Reactants and products are each at their lowest found, and apart, from runs that aren't among those timed here. Atoms count as bonded within 1.22 times the sum of their covalent radii plus 0.1 Å, and hollows of different stacking aren't told apart.", "search": "The learned potential PET-MAD began 18 scans and 40 guesses with the bonds half made, and refined the lowest, which it also tried at 24 other places. Another learned potential climbed from 32 copies of the lowest tops. DFT tried 3 of the lowest paths, and a lower one may exist. Moves between sites and conformers are taken to be faster than the step. One calculator jumped between all these structures, which is the likely cause of any warning on its trajectory's energy.", "known_errors": ["Against 15 barriers of small molecules on Ru, Rh, Ir and NiAl, derived from measurements (three are those of functionals that match molecular beams, one of them RPBE), the mean absolute error was 0.41 eV (46% of the mean size) in rev-vdW-DF2, 0.50 (55%) in r²SCAN+rVV10, 0.35 (39%) in optB88-vdW and 0.16 (18%) in RPBE. On average rev-vdW-DF2 put the 7 from the gas 0.56 eV (77%) too low, the 5 splittings on the surface 0.29 eV (31%) too low and the 3 recombinations 0.28 eV (22%) too high. In rev-vdW-DF2, 29 differences between them of over 0.2 eV (0.87 on average) were 58% off, and 86% had the right sign. So rev-vdW-DF2 missed our pass mark (0.2 eV and 25%, with differences under 50% off and 85% right in sign). RPBE met it. Trends between faces are barely tested. No measured case had a halogen, a precursor or a large ligand, or was on Mo or a silicide.", "A random 162 steps were searched again on PET-MAD alone, about three times as hard and from another seed. In rev-vdW-DF2 its top was over 0.1 eV lower (about 14% of a typical barrier) in 24, and that much higher in 11. Only 10 of the lower ones were converged saddles that lead to the products, and those were at most 0.5 eV lower.", "As a test of the program alone, VASP made r²SCAN+rVV10 single points on the same structures for 1099 steps of smaller fragments without spin. Its barriers differed from our DFT code's by a mean 0.004 eV (0.6% of their mean size), and by at most 0.03."], "outcome": "The top is a saddle that was converged on DFT's forces, with a negative curvature along its mode. DFT relaxations from its two sides gave the structures before and after it. Those could stop at 0.05 eV/Å, so either may be a shelf and no true minimum.", "top_above_the_reactants_eV": {"rev-vdW-DF2": 0.37, "r²SCAN+rVV10": 0.49, "optB88-vdW": 0.4, "RPBE": 0.29, "range": "0.20 eV, 52% of their mean size (0.12 eV without RPBE)"}, "reaction_energy_eV": {"rev-vdW-DF2": -0.66, "r²SCAN+rVV10": -0.63, "optB88-vdW": -0.6, "RPBE": -0.67, "range": "0.07 eV, 11% of their mean size (0.06 eV without RPBE)", "signs": "agree"}, "rates": {"about": "By transition-state theory, at kT/h over the highest in free energy of the top and the two sides, with no tunnelling, diffusion or count of equivalent paths. Where two fragments meet, a constant is per site, and is to be multiplied by both coverages. The adsorbate's atoms vibrate harmonically on a rigid slab, with imaginary modes and those under 50 cm⁻¹ raised to that, which understates the entropy of what is loosely bound.", "°C": [200, 300, 400], "forward": {"rev-vdW-DF2_zero_point_change_to_the_top_eV": -0.05, "rev-vdW-DF2_prefactor_over_the_top_at_300_°C_per_s": "1.1e+13", "log10_rate_constant_per_s": {"rev-vdW-DF2": [9.5, 10.2, 10.7], "r²SCAN+rVV10": [8.3, 9.2, 9.8], "optB88-vdW": [9.3, 10.0, 10.5], "RPBE": [10.5, 11.0, 11.3], "range": [2.2, 1.8, 1.5], "range_without_RPBE": [1.2, 1.0, 0.9]}}, "backward": {"rev-vdW-DF2_zero_point_change_to_the_top_eV": 0.01, "rev-vdW-DF2_prefactor_over_the_top_at_300_°C_per_s": "4.4e+12", "log10_rate_constant_per_s": {"rev-vdW-DF2": [1.5, 3.5, 4.9], "r²SCAN+rVV10": [0.6, 2.7, 4.2], "optB88-vdW": [1.9, 3.8, 5.1], "RPBE": [2.3, 4.1, 5.4], "range": [1.7, 1.4, 1.2], "range_without_RPBE": [1.3, 1.1, 0.9]}}}, "in_rev-vdW-DF2": {"apart": {"CF3C(O)2CC(CF3)O*": "O to 1 Rh (×2); C to 2 Rh; O to 2 Rh", "O*": "O to 2 Rh", "CF3C(O)CC(CF3)O*": "O to 2 Rh (×2); C to 1 Rh (×2); C to 2 Rh"}, "along_the_path": {"before": {"eV_against_the_top_on_the_structures_mesh": -0.24, "parting_C4–O5_Å": 1.44, "bonded": "O to 1 Rh (×2); C to 1 Rh; C to 2 Rh; O to 2 Rh"}, "top": {"eV_against_the_top_on_the_structures_mesh": 0.0, "parting_C4–O5_Å": 1.86, "bonded": "O to 1 Rh (×2); C to 1 Rh; C to 2 Rh; O to 3 Rh"}, "after": {"eV_against_the_top_on_the_structures_mesh": -0.33, "parting_C4–O5_Å": 2.67, "bonded": "O to 1 Rh (×2); C to 2 Rh (×2); O to 3 Rh"}}, "at_the_top": {"bonds_to_the_slab_Å": {"O1–Rh(s)": [2.03], "C2–Rh(s)": [2.21], "C3–Rh(s)": [2.08, 2.08], "O5–Rh(s)": [1.99, 2.04, 2.27], "O6–Rh(s)": [2.06]}, "own_bonds_Å": {"O1–C2": 1.33, "C2–C3": 1.46, "C3–C4": 1.52, "C4–O6": 1.28, "C4–C7": 1.56, "C7–F8": 1.36, "C7–F9": 1.34, "C7–F10": 1.35, "C2–C11": 1.54, "C11–F12": 1.36, "C11–F13": 1.35, "C11–F14": 1.35}, "bader_charge_e": -1.64, "bader_charges_e": {"O1": -0.98, "C2": 0.59, "C3": -0.19, "C4": 0.94, "O5": -0.77, "O6": -1.03, "C7": 1.78, "F8": -0.64, "F9": -0.62, "F10": -0.61, "C11": 1.76, "F12": -0.63, "F13": -0.63, "F14": -0.61}, "work_function_eV": {"clean": 5.14, "with_it": 5.62}, "d_band_centre_of_the_bonded_atoms_when_clean_eV": -1.76, "largest_move_of_a_slab_atom_Å": 0.23, "wavenumbers_cm-1": "322i 39 45 56 65 94 111 133 160 176 208 213 246 282 313 356 377 403 419 460 468 490 509 530 557 580 604 655 685 692 742 812 988 1062 1067 1097 1114 1119 1173 1194 1238 1331", "structure_Å": "O1 0.00 0.00 1.23; C2 -0.03 -1.29 1.55; C3 0.75 -2.31 0.85; C4 1.29 -3.55 1.57; O5 2.59 -4.15 0.37; O6 0.54 -4.58 1.70; C7 2.30 -3.35 2.74; F8 3.05 -2.24 2.55; F9 3.13 -4.40 2.88; F10 1.64 -3.21 3.91; C11 -0.68 -1.47 2.94; F12 -1.86 -0.79 2.99; F13 -0.96 -2.75 3.25; F14 0.11 -0.96 3.91; Rh(s) -1.61 0.23 0.02; Rh(s) -1.16 -2.45 0.05; Rh(s) 1.15 -1.94 -1.15; Rh(s) 1.66 -4.62 -1.38; Rh(s) 3.61 -2.81 -0.68; Rh(s) 4.09 -5.49 -0.67; Rh(s) -0.59 -5.10 0.06"}}, "notes": ["Whatever has over nine atoms other than H is in a wider cell than the rest. Each energy is taken against its own cell's clean slab."], "run_times": ["a search for a fragment's poses with the learned potential PET-MAD (134 atoms): 1,325 s on 16 vCPUs (AMD EPYC).", "a search for a step's saddles with the learned potential PET-MAD (134 atoms): 1,044 s on 16 vCPUs (AMD EPYC).", "rev-vdW-DF2 search for a saddle and its ends in our DFT code, with the learned potential PET-MAD choosing the steps (134 atoms): 2,182 s on 16 vCPUs (AMD EPYC).", "rev-vdW-DF2 relaxation of a slab in our DFT code (120 atoms): 124 s on 16 vCPUs (AMD EPYC).", "rev-vdW-DF2 single point on a slab in our DFT code, with a search for lower electronic states, 3 runs (120 to 134 atoms): 351 to 678 s each on 16 vCPUs (AMD EPYC, Intel Xeon).", "r²SCAN+rVV10 single point on a slab in our DFT code, with a search for lower electronic states, 2 runs (120 to 134 atoms): 295 to 329 s each on 16 vCPUs (AMD EPYC).", "optB88-vdW single point on a slab in our DFT code, with a search for lower electronic states, 2 runs (120 to 134 atoms): 85 to 145 s each on 16 vCPUs (AMD EPYC).", "RPBE single point on a slab in our DFT code, with a search for lower electronic states, 2 runs (120 to 134 atoms): 83 to 174 s each on 16 vCPUs (AMD EPYC, Intel Xeon).", "searches for saddles and their ends with a learned potential, and not DFT (134 atoms): 34 s on one shared H100.", "rev-vdW-DF2 force constants of an adsorbate by finite differences in our DFT code, 3 runs (134 atoms): 1,358 to 2,851 s each on 16 vCPUs (AMD EPYC)."]}